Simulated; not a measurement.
{"formula": "LaYRhGe", "space_group": "Amm2", "property": "plasma frequency and Fermi velocity", "method": {"name": "r²SCAN", "program": "The DFT code and BoltzTraP2 26.3.1", "known_error": "In our tests on 28 metals, its plasma frequencies missed the measured ones by 13% in the median and were mostly too high, most of all in the magnets Fe and FeSn, at 1.7 and 2.6 times the measured."}, "notes": ["BoltzTraP2 interpolated the bands from 348 irreducible k-points. The sums over the Fermi surface are at 300 K, without spin–orbit coupling. The plasma frequency is Drude's, unscreened. All electrons are taken to have one mean free path λ, which isn't calculated. Correlations that make electrons heavier are left out."], "values": {"plasma_frequency_eV": 2.81, "rms_fermi_velocity_1e5_m_per_s": 3.39, "resistivity_times_mean_free_path_1e-16_ohm_m2": 22.5, "lowest_plasma_frequency_eV": 2.29, "highest_plasma_frequency_eV": 3.26, "resistivity_times_mean_free_path_along_best_axis_1e-16_ohm_m2": 17.2, "resistivity_times_mean_free_path_along_worst_axis_1e-16_ohm_m2": 29.9}, "structure": {"cell": {"a": 4.422, "b": 4.427, "c": 9.8}, "sites": [["La", "2a", 0, 0, 0], ["Y", "2b", 0.5, 0, 0.2911], ["Rh", "2a", 0, 0, 0.7411], ["Ge", "2b", 0.5, 0, 0.5953]], "relaxed_in": "r²SCAN", "starting_structure": "a calculated one from the Alexandria database"}, "ground_state": {"method": "r²SCAN", "program": "dft", "energy_above_hull_meV_per_atom": 56, "magnetic_order": "none"}, "notes_on_the_results": {"notes": ["The plasma frequency is 3.26 eV along b, 2.81 along a and 2.29 along c, with a root mean square of 2.81. On their own k-mesh, these sums have 0.63 states per eV and atom at the Fermi level.", "The resistivity times λ is 17.2 × 10⁻¹⁶ Ω m² along b, 23.8 along a and 29.9 along c, with a harmonic mean of 22.5."]}, "run_times": {"this_property": ["r²SCAN single point with band energies, 3 runs (4 atoms, 504 k-points): from 14 s (bands at 150 k-points) to 24 s (bands at 320 k-points) on 4 vCPUs (AMD EPYC), summing to 57 s.", "BoltzTraP2, band interpolation and Boltzmann transport, 2 runs (4 atoms, 4 bands): 3 s (150 irreducible k-points) and 4 s (348 irreducible k-points) on 4 vCPUs (AMD EPYC).", "Together these used 4.3 vCPU-minutes."]}}